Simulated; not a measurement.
{"fragment": "Co(tmeda)Cl2", "formula": "CoC6H16N2Cl2", "covered_by": "Si*, 22 in the cell, or 14.1 a nm²", "abbreviations": {"tmeda": "tetramethylethylenediamine, C6H16N2"}, "face": "CoSi(100)", "about": "Part of a network of reactions for the thermal atomic layer deposition of CoSi on itself. The slab was cut from the crystal at rev-vdW-DF2's lattice (a = 4.419 Å), and is 7.5 Å thick, with its lowest 50% of atoms held and Co and Si outermost. In rev-vdW-DF2 it had the lowest surface energy, by only 1 to 3%, of 29 endings of 6 low-index faces that aren't polar, each in its smallest cell, at chemical potentials midway between those of the film's equilibria with its two neighbouring solids. In rev-vdW-DF2's tests of this slab with Cl, CO and an adatom, a finer k-mesh than the energies' moved an energy of adsorption by up to 0.008 eV (0.5%), a wider cell (where the site was the same) by 0.005 eV (0.3%), and more held layers by 0.01 eV (0.7%), where the percentages are of those energies' mean size. The clean slab has no moment in rev-vdW-DF2, but r²SCAN+rVV10 has a magnetic state that is 20 meV an atom lower, which isn't used.", "method": "Plane-wave PAW DFT in our DFT code. rev-vdW-DF2 made the structures and vibrations, from starts that learned potentials proposed, and r²SCAN+rVV10, optB88-vdW and RPBE are single points on those structures. optB88-vdW is close kin to rev-vdW-DF2, so their agreement shows little. RPBE has no dispersion, so it binds large fragments too weakly, to the slab and to each other. A star marks what is adsorbed. Energies are electronic, with no zero-point energy unless they say so. PET-MAD ran with D3 dispersion. The slab is Co64Si64, with its lowest 64 atoms held, in a cell of 1.56 nm² by 27.5 Å, with a dipole correction. Its k-mesh is 2×2 shifted for structures and 2×2 shifted for energies, which are extrapolated from a Gaussian smearing of 0.2 eV. Each energy had a search for lower electronic states. rev-vdW-DF2's also tested for a magnet, and the other methods have spin only where it found one. In a bond or a structure the slab's atoms are marked (s) and the layer's (l), and z is from the slab's highest atom under the layer alone. Atoms count as bonded within 1.22 times the sum of their covalent radii plus 0.1 Å, and hollows of different stacking aren't told apart. Wavenumbers are with the slab held still, so by the reduced mass the stretch of a bond to one of its atoms is too low, by up to about half where that atom is much the lighter. The layer is held still too, so the stretch of a heavy atom's bond to one of its light atoms can be several times too low. The layer serves as the surface. Its atoms stay near their places in the lowest arrangement found in which all touch the slab, and none of the slab's moves by over about 1.8 Å. Each energy is taken against that layer alone. Whatever the equation names is added to the whole layer. Whether such a layer would form, or last at a process's temperature, isn't tested here.", "the_layer_alone_in_rev-vdW-DF2": {"copies_by_their_bonds": {"Si to 1 Co and 1 Si": 10, "Si to 2 Co and 2 Si": 4, "Si to 2 Co and 3 Si": 2, "Si to 1 Co": 2, "Si to 2 Co and 1 Si": 2, "Si to 1 Si": 2}, "contacts_of_bonding_length_between_copies": {"Si–Si": 30}}, "known_errors": ["Against 9 binding energies of H, O and small molecules on Ru, Rh and Ir, derived from measurements, the mean absolute error was 0.33 eV (29% of the mean size) in rev-vdW-DF2, 0.49 (43%) in r²SCAN+rVV10, 0.33 (29%) in optB88-vdW and 0.29 (25%) in RPBE. In rev-vdW-DF2, all of them were too strong. RPBE's error is mostly that of NH₃ and two alkanes, which it binds too weakly or not at all. In rev-vdW-DF2, 7 differences between them of over 0.2 eV (0.61 on average) were 25% off, and 100% had the right sign. So rev-vdW-DF2 missed our pass mark (0.2 eV and 25%, with differences under 50% off and 85% right in sign). Trends between faces are barely tested. No measured case had a halogen, a precursor or a large ligand, or was on Mo or a compound.", "In all 26 whole reactions that were checked against tabulated enthalpies (of metal halides, carbonyls and RuO₄), all four methods put the way from the gaseous precursor to the film too far uphill, by a mean 1.6 to 1.9 eV a molecule (47% to 57% of the mean size). Their spread doesn't show this error, and how it's shared among the steps is unknown.", "That check is of clean faces. Among spectators only two values were checked, water's binding among O on Ru and CO's barrier to burning among O on Rh (with 0.44 of a layer, against the measured 0.5), and the mean absolute error was 0.18 eV (20% of the mean size) in rev-vdW-DF2, 0.33 (37%) in r²SCAN+rVV10, 0.18 (21%) in optB88-vdW and 0.27 (30%) in RPBE. These are too few for a pass.", "A lower arrangement may exist. A fragment that is no step's reactant has seldom had such a start.", "Of 161 random states and tops on covered faces, a search twice as long from another seed found one lower by over 0.1 eV for 29 (18%), by 1.12 eV at most, and only a higher one for 25. It found one for 1 of the 2 that had none.", "In 14 random cases with no spin in the narrower cells, VASP's r²SCAN+rVV10 gave the saddles' heights over their two ends within 0.008 eV of this program's on average (1.0% of their mean size), and 0.04 eV at worst."], "search": "The learned potential PET-MAD relaxed 112 starts, and then 96 changes to the lowest. The starts brought the free molecule down onto the layer, and as that could bond its centre to the surface, 72 more were docked. Another learned potential relaxed the lowest again, with more starts. DFT relaxed 5 of the proposed structures.", "reaction": "Co(tmeda)Cl2(g) → Co(tmeda)Cl2*", "its_energy_eV": {"covered": {"rev-vdW-DF2": -2.3, "r²SCAN+rVV10": -1.44, "optB88-vdW": -2.28, "RPBE": -0.05, "range": "2.25 eV, 148% of their mean size (0.86 eV without RPBE)", "signs": "agree"}, "clean": {"rev-vdW-DF2": -3.72, "r²SCAN+rVV10": -3.18, "optB88-vdW": -3.66, "RPBE": -1.14}}, "rise_from_the_clean_face_eV": {"rev-vdW-DF2": 1.41, "r²SCAN+rVV10": 1.74, "optB88-vdW": 1.38, "RPBE": 1.1, "range": "0.64 eV, 45% of their mean size (0.36 eV without RPBE)", "signs": "agree"}, "in_rev-vdW-DF2": {"bonded": "Co to 2 Si; Cl to 1 Si (×2)", "bonded_on_the_clean_face": "Co to 2 Co and 2 Si; N to 1 Co; Cl to 1 Co (×2)", "bonds_to_the_slab_Å": {"Co1–Si(l)": [2.22, 2.3], "Cl26–Si(l)": [2.33], "Cl27–Si(l)": [2.35]}, "own_bonds_Å": {"C2–N6": 1.48, "N6–C7": 1.48, "N6–C11": 1.48, "C11–C14": 1.52, "Co1–N17": 2.22, "C14–N17": 1.48, "N17–C18": 1.48, "N17–C22": 1.48, "Co1–Cl26": 2.35, "Co1–Cl27": 2.2}, "bader_charge_e": -0.75, "bader_charges_e": {"Co1": 0.33, "C2": 0.3, "N6": -0.93, "C7": 0.3, "C11": 0.32, "C14": 0.31, "N17": -0.93, "C18": 0.3, "C22": 0.29, "Cl26": -0.64, "Cl27": -0.61}, "work_function_eV": {"the_layer_alone": 4.49, "with_it": 3.42}, "wavenumbers_cm-1": "50 62 69 76 100 109 129 147 159 171 186 202 206 223 237 248 260 274 279 283 311 320 331 376 381 441 447 458 484 573 763 783 913 939 989 993 1003 1024 1050 1080 1083 1102 1143 1164 1190 1221 1229 1267 1272 1333 1367 1387 1390 1410 1419 1424 1429 1430 1431 1440 1441 1449 1452 1455 1456 2872 2882 2887 2890 2893 2901 2981 2988 2989 2990 2996 2999 3049 3050 3057 3059", "structure_Å": "Co1 0.00 0.00 3.49; C2 0.29 2.66 5.29; H3 -0.72 2.86 4.91; H4 1.02 3.07 4.57; H5 0.43 3.17 6.26; N6 0.51 1.21 5.43; C7 1.88 1.04 5.97; H8 2.10 -0.01 6.18; H9 2.61 1.41 5.23; H10 1.99 1.63 6.90; C11 -0.48 0.63 6.36; H12 -0.24 0.93 7.41; H13 -1.46 1.06 6.12; C14 -0.52 -0.88 6.26; H15 0.49 -1.30 6.40; H16 -1.15 -1.30 7.07; N17 -1.02 -1.34 4.94; C18 -2.50 -1.24 4.91; H19 -2.94 -1.94 5.65; H20 -2.84 -0.23 5.12; H21 -2.86 -1.52 3.90; C22 -0.68 -2.76 4.77; H23 -1.11 -3.37 5.60; H24 -1.10 -3.13 3.82; H25 0.41 -2.90 4.75; Cl26 2.06 -1.09 3.78; Cl27 -1.77 1.29 3.26; Si(l) 1.05 1.19 1.93; Si(l) -0.55 -0.97 1.47; Si(l) 2.85 -2.05 1.82; Si(l) -3.07 0.85 1.35"}, "notes": ["Co(tmeda)Cl2* is bound differently on the clean face (Co to 2 Co and 2 Si; N to 1 Co; Cl to 1 Co (×2)), so the two faces' values are of unlike states."], "doubts": ["Some of these results are doubtful; see the notes after them."], "notes_on_the_results": {"doubts": ["Co(tmeda)Cl2* moves an atom of the slab or the layer by 0.93 Å, so it doesn't simply lie on the face as that was cut.", "In rev-vdW-DF2 2 of 5 starts of Co(tmeda)Cl2* didn't stay as they were. The lowest of those became Co(tmeda)Cl* + Cl*, 0.93 eV below the given state, which may be short-lived.", "Co(tmeda)Cl2* on the clean face has a moment, but r²SCAN+rVV10 would make the whole slab a magnet. So that method ran without spin, and its energy includes rev-vdW-DF2's change with spin, of -0.00 eV."]}, "run_times": ["a search for a fragment's layers with the learned potential PET-MAD (160 atoms): 7,965 s on 16 vCPUs (AMD EPYC).", "anneals by molecular dynamics, and relaxations with a learned potential, and not DFT (150 atoms): 121 s on one shared H100.", "relaxations with a learned potential, and not DFT, 2 runs (150 to 177 atoms): 2 to 46 s each on one shared H100.", "rev-vdW-DF2 relaxation of a slab in our DFT code, 10 runs (150 to 177 atoms): 144 to 1,996 s each on 16 vCPUs (AMD EPYC).", "rev-vdW-DF2 single point on a slab in our DFT code, with a search for lower electronic states, 5 runs (150 to 177 atoms): 63 to 1,473 s each on 16 vCPUs (AMD EPYC).", "a search for a fragment's poses with the learned potential PET-MAD (177 atoms): 3,023 s on 16 vCPUs (AMD EPYC).", "r²SCAN+rVV10 single point on a slab in our DFT code, with a search for lower electronic states, 2 runs (150 to 177 atoms): 338 to 465 s each on 16 vCPUs (AMD EPYC).", "optB88-vdW single point on a slab in our DFT code, with a search for lower electronic states, 2 runs (150 to 177 atoms): 79 to 97 s each on 16 vCPUs (AMD EPYC).", "RPBE single point on a slab in our DFT code, with a search for lower electronic states, 2 runs (150 to 177 atoms): 70 to 72 s each on 16 vCPUs (AMD EPYC).", "rev-vdW-DF2 force constants of an adsorbate by finite differences in our DFT code, 5 runs (177 atoms): 1,572 to 2,580 s each on 16 vCPUs (AMD EPYC, Intel Xeon)."]}